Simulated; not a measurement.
{"formula": "Pd7AuGa2", "space_group": "I4/mmm", "property": "relaxed structure and formation energy", "method": {"name": "r²SCAN", "program": "dft", "known_error": "On alloys and other crystals with few anions or none in our tests, it missed measured formation enthalpies by 0.05 eV per atom and volumes by 1.5% on average. Its competing phases and elements may have used any of our builds. Put on one zero, their energies agreed within 0.13 meV per atom in nine of ten, but about one magnetic run in fifty ended in another state."}, "notes": ["A learned potential took the relaxation's first steps, and DFT finished it. No distortion of lower symmetry was looked for, except any that an order of spins or orbitals brings, so the crystal may be unstable against one.", "The values with spin–orbit coupling rest on a further run, with no atom moved. All the others leave it out.", "The hull is built from a list of measured and predicted phases of these elements, in the same method. Most of those were relaxed by a learned potential and then loosely by DFT, which in a few left the potential's cell as it was.", "In our tests the cohesive energies of 22 transition metals missed by 0.4 eV per atom on average, and a compound carries its elements' errors in proportion.", "The states at the Fermi level are averaged over about 0.1 eV.", "A label such as Pd1 counts that element's sites, in the structure's order.", "The formation energy is relative to fcc Pd (ferromagnetic in r²SCAN, unlike the real metal; the moments lower that metal by about 10 meV per Pd atom), fcc Au and α-Ga.", "Our list of phases has no other structure of this formula, so none was compared."], "values": {"formation_energy_eV_per_atom": -0.357, "energy_above_hull_meV_per_atom": 70, "cohesive_energy_eV_per_atom": 4.14, "band_gap_eV": 0.0, "states_at_fermi_level_per_eV_per_atom": 0.36, "unenhanced_sommerfeld_coefficient_mJ_per_K2_per_mol_of_atoms": 0.85, "density_g_per_cm3": 11.21, "volume_Å3_per_atom": 16.01, "magnetic_order": "none", "formation_energy_with_spin_orbit_eV_per_atom": -0.357, "band_gap_with_spin_orbit_eV": 0.0, "states_at_fermi_level_with_spin_orbit_per_eV_per_atom": 0.36, "dimensions_of_bonding": 3, "is_polar": false, "nearest_neighbours_Å": {"Pd–Ga": 2.48, "Pd–Au": 2.82, "Pd–Pd": 2.82}, "neighbours": {"Pd1": "8 Pd at 2.82 Å and 4 Au at 2.86 Å [cuboctahedron]", "Pd2": "4 Ga at 2.51 Å and 6 Pd (4 at 2.86 and 2 at 2.92 Å)", "Pd3": "2 Ga at 2.48 Å (109° apart), 7 Pd (2 at 2.82, 4 at 2.86 and 1 at 2.92 Å) and 2 Au at 2.82 Å", "Au": "12 Pd (8 at 2.82 and 4 at 2.86 Å) [cuboctahedron]", "Ga": "8 Pd (4 at 2.48 and 4 at 2.51 Å) [cube]"}, "lowest_mixture_of_other_formulas": [{"formula": "Pd13Ga5", "space_group": "C2/m", "share_of_atoms": 0.6, "formation_energy_eV_per_atom": -0.558, "structure_is_from": "the Materials Project"}, {"formula": "PdAu", "space_group": "I4_1/amd", "share_of_atoms": 0.2, "formation_energy_eV_per_atom": -0.111, "structure_is_from": "our own calculations"}, {"formula": "Pd5Ga", "space_group": "Pnma", "share_of_atoms": 0.2, "formation_energy_eV_per_atom": -0.351, "structure_is_by_analogy": true}], "energy_above_that_mixture_meV_per_atom": 70}, "structure": {"cell": {"a": 4.048, "c": 19.54}, "sites": [["Pd", "2a", 0, 0, 0], ["Pd", "4d", 0, 0.5, 0.25], ["Pd", "8g", 0, 0.5, 0.1005], ["Au", "2b", 0, 0, 0.5], ["Ga", "4e", 0, 0, 0.1741]], "relaxed_in": "r²SCAN", "before_relaxation": {"source": "a calculated one from the Alexandria database", "space_group": "I4/mmm", "cell": {"a": 4.091, "c": 19.736}, "sites": [["Pd", "2a", 0, 0, 0], ["Pd", "4d", 0, 0.5, 0.25], ["Pd", "8g", 0, 0.5, 0.1004], ["Au", "2b", 0, 0, 0.5], ["Ga", "4e", 0, 0, 0.1742]]}}, "notes_on_the_results": {"notes": ["No lower state came from starting with parallel spins."]}, "run_times": {"relaxation_and_ground_state": ["The learned potential PET-MAD, first guess at the structure, which DFT may not use (10 atoms): 12 s on 4 vCPUs (AMD EPYC).", "r²SCAN single point, 5 runs (10 atoms): from 11 s (243 k-points, light settings) to 43 s (576 k-points) on 4 vCPUs (Intel Xeon), summing to 1.8 min.", "r²SCAN relaxation (10 atoms, 243 k-points, 4 steps): 31 s on 4 vCPUs (Intel Xeon).", "r²SCAN single point with band energies (10 atoms, 288 k-points, bands at 157 k-points): 12 s on 16 vCPUs (Intel Xeon).", "r²SCAN single point with density of states (10 atoms, 147 k-points, 1,176-point k-mesh for the density of states): 32 s on 4 vCPUs (Intel Xeon).", "r²SCAN+SOC single point with density of states (10 atoms, 147 k-points, 1,176-point k-mesh for the density of states): 15 s on 16 vCPUs (AMD EPYC).", "Together these used 20 vCPU-minutes."]}}